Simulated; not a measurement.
{"what": "the Si 2p and O 1s XPS lines at a defect", "defect": "a vacancy of O", "passivant": "H", "place": "0.9 Å into the amorphous SiO₂ from interface 1, the Si face, (0001), of 4H-SiC under nitrided SiO₂", "stack": "nitrided SiO₂ on the polar faces of 4H-SiC", "series": ["XPS lines: the passivants of one O vacancy (at O268, a vacancy of O) in a stack of nitrided SiO₂ on the polar faces of 4H-SiC, by the passivant"], "model": "The clean cell has 283 atoms and is 11.1 × 11.1 Å in the plane. It repeats 15 Å of 4H-SiC and 12 Å of amorphous SiO₂, with no vacuum. In the plane the 4H-SiC has r²SCAN's lattice constant (a = 3.078 Å). The film is one small, fully bonded network of about 2.3 g/cm³, which stands in for the glass. It has five N atoms near interface 1, but its band edges and permittivity are taken as the pure oxide's. Interface 1 has six Si–O and five Si–N bonds to the film, with one C adatom on three Si. Interface 2 has three C–Si and three C–O bonds to the film, with eight threefold N atoms in place of C. The cell is one of 48 networks that were annealed by switching bonds under a model of springs, with three H atoms on chosen sorts of site. The learned potential PET-MAD relaxed the lowest, and r²SCAN chose among eight for a low energy, a clean gap, a small field in the channel and a usual density. The cell was aged until 47 anneals and pushes with PET-MAD proposed nothing that r²SCAN put 0.01 eV lower. r²SCAN then relaxed its atoms and its period. A real interface has many local structures, and this is only one.", "method": "XPS binding energies by ΔSCF in VASP 6.6.1, with plane waves to 420 eV and PAW potentials, in the screened hybrid HSE06, the meta-GGA r²SCAN and the GGA PBEsol, each self-consistent. A binding energy is the total energy with one core electron taken from one atom, less the ground state's, with the atoms held. The valence electrons relax about the hole. The hole is spherical and has no spin, and the other core electrons are frozen, so there are no multiplets, spin–orbit splittings, satellites or widths. The structures were relaxed beforehand in our DFT code's HSE06. The runs have the one k-point (¼, ¼, ¼). The electron leaves the cell, and the hole's periodic images are removed by this study's own solution of Komsa and Pasquarello's model, with the layers' calculated optical permittivities. That leaves a lone hole at its nearest interface, with the thick layer on each side going on for ever, and with any layer of under 8.5 Å between them as it is. No layer has free carriers. The defect has the lowest form that a search found near its site, from starts that were built by rule or proposed by learned potentials. It's named as it was built, and its bonds show what it became. Only a few of the added and near atoms have a hole. Most near ones were picked for a bond to an added atom or for the largest change of their potential in our DFT code, so they aren't typical. Each charge has the spin that a search for lower electronic states found in our DFT code, and keeps it with the hole. Of the charges that stayed at the defect, those given are up to three that HSE06 has lowest as the Fermi level crosses the gap of 4H-SiC, with the one at its top, and the neutral one of a bare O vacancy. None under −4 was tried, and those over +4 only for some impurities and added protons. The defect's own images are removed by that model too, with static permittivities, and its cell is lined up with the clean stack at the far atoms. The PAW files are C, H, N, O and Si_GW. VASP's warning from BRMIX comes once, as a charged cell's run starts from neutral atoms' densities, and is harmless there. Where mixing didn't settle, a run went on by direct minimisation, and any error from FEXCP is that first try's.", "known_errors": "Against measurements, this study's HSE06 values (r²SCAN's at metals) were off on average by 0.32 eV (28.4%) in 55 shifts of atoms at interfaces or defects (with the right sign in 50 of the 51 of 0.3 eV or more), 0.33 eV (12.1%) in 16 shifts between layers (with the right sign in 16 of the 16 of 0.3 eV or more) and 0.42 eV (42% of a typical shift of 1 eV) in 38 lines counted from another element's or from a metal's Fermi level. Our marks are 25% with nine right signs in ten for each of the first two groups, and 0.5 eV for the third. By those, the first misses. Without GeO₂'s values, whose miss led us to change Ge's PAW file, the first group was 0.29 eV (26.6%) off, and the first misses. 49 more measured values have no calculated one. A measured peak's assignment to a bonding is itself often inferred, and some were measured on another shell, as Ga's and Ge's 3d. Of the shifts in the first two groups, Si's 36 were 0.20 eV (10.8%) off; O's 12 were 0.50 eV (32.1%) off. As a test of the frozen core, HSE06's shifts between gas molecules were set against all-electron ΔSCF in PySCF: Si 2p was, on average over 5 shifts, 0.26 eV (12%) too large; O 1s was, on average over 15 shifts, 0.02 eV (1%) off. In r²SCAN, a cell of twice the area moved six shifts in three clean stacks by up to 0.04 eV (4% of a shift of 1 eV), and a 4 × 4 mesh of k-points by up to 0.01. A shift between two layers includes this model's interface dipole. Its error can only be judged from the band offsets, which have the functional's own error too. Over this study's defects the size checks average 0.02, 0.03 and 0.07 eV at charges 0, ±1 and ±2 (about 9, 3 and 6% of the initial-state changes), though far-reaching forms have none. At ±3 and ±4, where few have one, the correction for the defect's images averages 0.4 eV (25%). No higher charge has one, so those are the least sure. ", "notes": ["An unpaired electron splits the lines of the atoms that it lies on, and the values are of the mean.", "No value is given where the hole pulls an empty level under the filled ones, and draws electrons into it, which sudden photoemission need not do. That is so in PBEsol for Si175 in charge 0."], "conventions": "A shift is positive where the binding energy is higher, and counts from a layer's mean line in the clean stack: Si 2p from that of the 4H-SiC and O 1s from that of the amorphous SiO₂. A mean line is that of the layer's regular inner atoms, with their mean initial state and the mean screening of up to three of them. A shift's initial-state part is that of the core's Kohn–Sham level in the ground state, and its final-state part is the rest, which comes from how the hole is screened. Each binding energy is calculated as a difference from the same line in a gas, and put on an absolute scale by the measured Si 2p at 107.3 eV in SiH₄ (as given in Ozaki, arXiv:1607.05544, 2016) and O 1s at 539.9 eV in H₂O (as given in Huang, J. Chem. Theory Comput., 20, 7990, 2024). A shift uses no measured value. The valence edge of 4H-SiC is its bulk's, at the layer's middle in the clean stack, in each functional's own bands, and a crystal's includes spin–orbit coupling. Its distance from this cell's last filled level is our DFT code's, with r²SCAN's for PBEsol. A measurement from the Fermi level is higher by that level's height over the edge. An IAO charge is an atom's charge in our DFT code's intrinsic atomic orbitals, in HSE06, without the hole. Atoms keep their numbers in the clean stack. A depth counts from the plane that divides two layers, which an interface's own atoms can lie on either side of. Interface 1 is the Si face, (0001), of 4H-SiC under nitrided SiO₂. Interface 2 is the C face, (000-1), of 4H-SiC under nitrided SiO₂. Added atoms follow the last. A change is an atom's binding energy with the defect, less its own in the clean stack. Places in Å count from the defect's centre, with z across the layers. In the model of the images the defect is three Gaussian charges of either sign, at that centre and 4 Å above and below it, which add up to its own and are fitted to the far atoms' levels.", "mean_lines_of_the_clean_stack": [{"line": "Si 2p", "layer": "4H-SiC", "inner_atoms": 60, "of_which_a_hole_counts_in_the_mean": 1, "shift_eV": "the zero", "Si 2p binding energy from the valence edge of 4H-SiC, eV": {"HSE06": 99.23, "r²SCAN": 99.57, "PBEsol": 99.78}, "standard_deviation_of_their_initial_state_shifts_in_PBEsol_eV": 0.13, "slope_of_the_layer's_initial_state_shifts_along_z_in_PBEsol_eV_per_nm": -0.12, "part of the line that is screening by the other layers, in the continuum model, eV": 0.04}, {"line": "Si 2p", "layer": "amorphous SiO₂", "inner_atoms": 17, "of_which_a_hole_counts_in_the_mean": 3, "shift_eV": {"HSE06": 2.66, "r²SCAN": 2.72, "PBEsol": 2.51}, "Si 2p binding energy from the valence edge of 4H-SiC, eV": {"HSE06": 101.89, "r²SCAN": 102.29, "PBEsol": 102.29}, "standard_deviation_of_their_initial_state_shifts_in_PBEsol_eV": 0.18, "slope_of_the_layer's_initial_state_shifts_along_z_in_PBEsol_eV_per_nm": -0.11, "part of the line that is screening by the other layers, in the continuum model, eV": -0.16}, {"line": "O 1s", "layer": "amorphous SiO₂", "inner_atoms": 40, "of_which_a_hole_counts_in_the_mean": 3, "shift_eV": "the zero", "O 1s binding energy from the valence edge of 4H-SiC, eV": {"HSE06": 530.86, "r²SCAN": 531.33, "PBEsol": 531.56}, "standard_deviation_of_their_initial_state_shifts_in_PBEsol_eV": 0.13, "slope_of_the_layer's_initial_state_shifts_along_z_in_PBEsol_eV_per_nm": -0.11, "part of the line that is screening by the other layers, in the continuum model, eV": -0.16}], "the_same_atoms_in_the_clean_stack": [{"atom": "Si199", "place": "1.5 Å into the amorphous SiO₂ from interface 1", "bonds_angstrom": {"O266": 1.583, "O268": 1.633, "O251": 1.645, "N188": 1.731}, "iao_charge": 1.74, "Si 2p shift, eV": {"HSE06": 1.84, "r²SCAN": 1.91, "PBEsol": 1.71}, "parts_of_PBEsol's_shift_eV": {"initial_state": 0.67, "final_state": 1.04}}, {"atom": "Si175", "place": "0.8 Å into the 4H-SiC from interface 1", "bonds_angstrom": {"O268": 1.647, "C160": 1.853, "C159": 1.87, "C157": 1.889}, "iao_charge": 1.27, "Si 2p shift, eV": {"HSE06": 0.37, "r²SCAN": 0.38, "PBEsol": 0.33}, "parts_of_PBEsol's_shift_eV": {"initial_state": 0.01, "final_state": 0.32}}, {"atom": "O251", "place": "0.9 Å into the amorphous SiO₂ from interface 1", "bonds_angstrom": {"Si199": 1.645, "Si180": 1.663}, "bond_angles_degrees": [123], "iao_charge": -0.9, "O 1s shift, eV": {"HSE06": -0.65, "r²SCAN": -0.64, "PBEsol": -0.66}, "parts_of_PBEsol's_shift_eV": {"initial_state": 0.14, "final_state": -0.8}}], "with_the_defect": [{"net_spin_moment_mu_B": 0, "place": "0.8 Å into the amorphous SiO₂ from interface 1", "new_bonds_angstrom": {"Si175–H284": 1.7, "Si199–H284": 1.67}, "atoms_with_a_hole": [{"atom": "Si199", "which": "bonded to the added H", "place": "1.5 Å into the amorphous SiO₂ from interface 1", "bonds_angstrom": {"O266": 1.569, "O251": 1.608, "H284": 1.666, "N188": 1.683}, "iao_charge": 1.62, "Si 2p shift, eV": {"HSE06": 2.82, "r²SCAN": 2.77, "PBEsol": 2.52}, "parts_of_PBEsol's_shift_eV": {"initial_state": 1.9, "final_state": 0.62}, "change_eV": {"HSE06": 0.98, "r²SCAN": 0.87, "PBEsol": 0.81}, "parts_of_PBEsol's_change_eV": {"initial_state": 1.24, "final_state": -0.43}}, {"atom": "Si175", "which": "bonded to the added H", "place": "0.9 Å into the 4H-SiC from interface 1", "bonds_angstrom": {"H284": 1.705, "C160": 1.83, "C159": 1.836, "C157": 1.847}, "iao_charge": 1.06, "Si 2p shift, eV": {"HSE06": 1.28, "r²SCAN": 1.19, "PBEsol": 1.1}, "parts_of_PBEsol's_shift_eV": {"initial_state": 1.09, "final_state": 0.01}, "change_eV": {"HSE06": 0.92, "r²SCAN": 0.81, "PBEsol": 0.77}, "parts_of_PBEsol's_change_eV": {"initial_state": 1.07, "final_state": -0.3}}, {"atom": "O251", "which": "2.5 Å from the defect's centre", "place": "0.9 Å into the amorphous SiO₂ from interface 1", "bonds_angstrom": {"Si199": 1.608, "Si180": 1.683}, "bond_angles_degrees": [125], "iao_charge": -0.87, "O 1s shift, eV": {"HSE06": 0.43, "r²SCAN": 0.42, "PBEsol": 0.35}, "parts_of_PBEsol's_shift_eV": {"initial_state": 1.28, "final_state": -0.93}, "change_eV": {"HSE06": 1.08, "r²SCAN": 1.06, "PBEsol": 1.01}, "parts_of_PBEsol's_change_eV": {"initial_state": 1.14, "final_state": -0.13}}], "near_atoms_angstrom": {"H284": [-0.04, -0.06, -0.04], "Si199": [-0.49, -1.49, 0.68], "Si175": [0.04, 0.2, -1.72], "O251": [0.64, -2.45, 0.05], "O266": [-0.43, -1.16, 2.21], "N188": [-2.07, -1.73, 0.15], "C159": [1.38, -0.98, -2.17], "C157": [-1.68, -0.27, -2.2], "C160": [0.55, 1.9, -2.14], "N187": [-2.93, 0.97, 0.24], "Si180": [0.88, -2.69, -1.6], "Si169": [-2.11, -2.0, -1.6], "O232": [-0.37, 3.3, 0.02], "Si170": [-2.94, 1.0, -1.53], "Si220": [-3.31, -0.65, 0.78], "Si166": [3.12, -0.3, -1.62], "Si176": [-0.69, 3.2, -1.59], "Si178": [2.38, 2.24, -1.61], "C181": [3.48, 1.16, -0.33]}, "PBEsol's initial-state changes of the near atoms' lines, with no hole, eV": {"Si199 2p": 1.24, "Si175 2p": 1.07, "O251 1s": 1.14, "O266 1s": 1.1, "N188 1s": 1.04, "C159 1s": 0.83, "C157 1s": 0.82, "C160 1s": 0.81, "N187 1s": 0.64, "Si180 2p": 0.68, "Si169 2p": 0.65, "O232 1s": 0.5, "Si170 2p": 0.54, "Si220 2p": 0.65, "Si166 2p": 0.5, "Si176 2p": 0.49, "Si178 2p": 0.48, "C181 1s": 0.48}}, {"net_spin_moment_mu_B": 1, "hirshfeld_spins_in_dft's_HSE06": {"Si175": 0.58}, "place": "1.6 Å into the amorphous SiO₂ from interface 1", "new_bonds_angstrom": {"Si199–H284": 1.46}, "atoms_with_a_hole": [{"atom": "Si199", "which": "bonded to the added H", "place": "1.8 Å into the amorphous SiO₂ from interface 1", "bonds_angstrom": {"H284": 1.461, "O266": 1.622, "O251": 1.646, "N188": 1.718}, "iao_charge": 1.46, "Si 2p shift, eV": {"HSE06": 1.25, "r²SCAN": 1.3, "PBEsol": 1.14}, "parts_of_PBEsol's_shift_eV": {"initial_state": 0.17, "final_state": 0.97}, "change_eV": {"HSE06": -0.59, "r²SCAN": -0.61, "PBEsol": -0.57}, "parts_of_PBEsol's_change_eV": {"initial_state": -0.5, "final_state": -0.07}}, {"atom": "Si175", "which": "3.2 Å from the defect's centre", "place": "0.8 Å into the 4H-SiC from interface 1", "bonds_angstrom": {"C160": 1.872, "C159": 1.882, "C157": 1.896}, "bond_angles_degrees": [107, 113, 113], "iao_charge": 0.75, "Si 2p shift, eV": {"HSE06": -0.31, "r²SCAN": -0.36}, "change_eV": {"HSE06": -0.68, "r²SCAN": -0.74}}, {"atom": "O251", "which": "1.5 Å from the defect's centre", "place": "0.9 Å into the amorphous SiO₂ from interface 1", "bonds_angstrom": {"Si199": 1.646, "Si180": 1.65}, "bond_angles_degrees": [134], "iao_charge": -0.9, "O 1s shift, eV": {"HSE06": -0.74, "r²SCAN": -0.73, "PBEsol": -0.75}, "parts_of_PBEsol's_shift_eV": {"initial_state": 0.13, "final_state": -0.88}, "change_eV": {"HSE06": -0.09, "r²SCAN": -0.09, "PBEsol": -0.08}, "parts_of_PBEsol's_change_eV": {"initial_state": -0.01, "final_state": -0.07}}], "near_atoms_angstrom": {"Si199": [-0.27, -0.57, 0.2], "O251": [1.07, -0.66, -0.74], "O266": [-0.09, 0.48, 1.43], "N188": [-1.64, 0.03, -0.65], "H284": [-0.49, -1.9, 0.75], "Si180": [1.32, -0.82, -2.36], "Si201": [-0.28, 0.1, 2.99], "Si175": [0.49, 2.08, -2.39], "O273": [2.3, -1.68, 1.51], "H183": [-0.76, -3.15, -0.9], "C159": [1.83, 0.88, -2.95], "O272": [-1.43, -1.04, 3.13], "C157": [-1.23, 1.58, -3.0], "N187": [-2.47, 2.8, -0.56], "O263": [-1.48, -3.7, 2.43], "Si214": [-1.93, -2.56, 3.49], "O226": [0.75, -4.6, 1.43], "C160": [1.01, 3.77, -2.98], "O232": [0.07, 5.16, -0.79]}, "PBEsol's initial-state changes of the near atoms' lines, with no hole, eV": {"Si199 2p": -0.5, "O251 1s": -0.01, "O266 1s": -0.2, "N188 1s": -0.03, "Si180 2p": -0.02, "Si201 2p": -0.08, "Si175 2p": -0.28, "O273 1s": 0.09, "C159 1s": 0.19, "O272 1s": -0.01, "C157 1s": 0.14, "N187 1s": 0.08, "O263 1s": 0.03, "Si214 2p": 0.01, "O226 1s": 0.03, "C160 1s": 0.03, "O232 1s": 0.04}}, {"net_spin_moment_mu_B": 0, "place": "1.6 Å into the amorphous SiO₂ from interface 1", "new_bonds_angstrom": {"Si199–H284": 1.47}, "atoms_with_a_hole": [{"atom": "Si199", "which": "bonded to the added H", "place": "1.8 Å into the amorphous SiO₂ from interface 1", "bonds_angstrom": {"H284": 1.465, "O266": 1.627, "O251": 1.644, "N188": 1.716}, "iao_charge": 1.46, "Si 2p shift, eV": {"HSE06": 0.7, "r²SCAN": 0.75, "PBEsol": 0.63}, "parts_of_PBEsol's_shift_eV": {"initial_state": -0.31, "final_state": 0.94}, "change_eV": {"HSE06": -1.15, "r²SCAN": -1.15, "PBEsol": -1.07}, "parts_of_PBEsol's_change_eV": {"initial_state": -0.98, "final_state": -0.09}}, {"atom": "Si175", "which": "3.0 Å from the defect's centre", "place": "0.5 Å into the 4H-SiC from interface 1", "bonds_angstrom": {"C160": 1.971, "C159": 1.985, "C157": 2.012}, "bond_angles_degrees": [99, 103, 104], "iao_charge": 0.26, "Si 2p shift, eV": {"HSE06": -2.32, "r²SCAN": -2.32, "PBEsol": -2.08}, "parts_of_PBEsol's_shift_eV": {"initial_state": -1.97, "final_state": -0.11}, "change_eV": {"HSE06": -2.68, "r²SCAN": -2.7, "PBEsol": -2.41}, "parts_of_PBEsol's_change_eV": {"initial_state": -1.98, "final_state": -0.43}}, {"atom": "O251", "which": "1.5 Å from the defect's centre", "place": "0.9 Å into the amorphous SiO₂ from interface 1", "bonds_angstrom": {"Si199": 1.644, "Si180": 1.653}, "bond_angles_degrees": [133], "iao_charge": -0.89, "O 1s shift, eV": {"HSE06": -1.38, "r²SCAN": -1.35, "PBEsol": -1.32}, "parts_of_PBEsol's_shift_eV": {"initial_state": -0.41, "final_state": -0.91}, "change_eV": {"HSE06": -0.73, "r²SCAN": -0.71, "PBEsol": -0.66}, "parts_of_PBEsol's_change_eV": {"initial_state": -0.55, "final_state": -0.11}}], "near_atoms_angstrom": {"Si199": [-0.26, -0.56, 0.18], "O266": [-0.08, 0.48, 1.42], "O251": [1.09, -0.73, -0.74], "N188": [-1.66, 0.0, -0.65], "H284": [-0.49, -1.88, 0.76], "Si180": [1.33, -0.82, -2.38], "Si201": [-0.28, 0.09, 2.97], "Si175": [0.5, 2.07, -2.11], "O273": [2.31, -1.7, 1.51], "H183": [-0.76, -3.16, -0.91], "C159": [1.83, 0.87, -2.96], "O272": [-1.43, -1.06, 3.13], "C157": [-1.23, 1.57, -3.01], "N187": [-2.5, 2.78, -0.57], "O263": [-1.49, -3.72, 2.42], "Si214": [-1.93, -2.57, 3.47], "O226": [0.76, -4.62, 1.43], "C160": [1.01, 3.75, -2.99], "O232": [0.05, 5.16, -0.79]}, "PBEsol's initial-state changes of the near atoms' lines, with no hole, eV": {"Si199 2p": -0.98, "O266 1s": -0.65, "O251 1s": -0.55, "N188 1s": -0.55, "Si180 2p": -0.62, "Si201 2p": -0.43, "Si175 2p": -1.98, "O273 1s": -0.26, "C159 1s": -0.65, "O272 1s": -0.34, "C157 1s": -0.74, "N187 1s": -0.41, "O263 1s": -0.26, "Si214 2p": -0.27, "O226 1s": -0.31, "C160 1s": -0.79, "O232 1s": -0.39}}], "agreement_of_the_functionals_on_the_changes": {"margin": 0.1, "all methods": {"on_each_atom's_sign": {"agree": 8, "disagree": 0, "too_close_to_tell": 1}, "on_each_pair's_order": {"agree": 31, "disagree": 0, "too_close_to_tell": 5}}, "r²SCAN against HSE06": {"on_each_atom's_sign": {"agree": 8, "disagree": 0, "too_close_to_tell": 1}, "on_each_pair's_order": {"agree": 31, "disagree": 0, "too_close_to_tell": 5}, "mean_difference": -0.0356, "mean_absolute_difference_as_percent_of_the_mean_size": 4.0, "mean_absolute_difference_in_changes_between_atoms_as_percent_of_their_mean_size": 3.8}, "PBEsol against HSE06": {"on_each_atom's_sign": {"agree": 7, "disagree": 0, "too_close_to_tell": 1}, "on_each_pair's_order": {"agree": 25, "disagree": 0, "too_close_to_tell": 3}, "mean_difference": 0.0075, "mean_absolute_difference_as_percent_of_the_mean_size": 10.2, "mean_absolute_difference_in_changes_between_atoms_as_percent_of_their_mean_size": 11.0}}, "median minutes for one hole on 32 CPUs, with each functional starting from the last one's orbitals": {"PBEsol": 3.1, "r²SCAN": 4.0, "HSE06": 21.2}, "run_times": ["single points of the ground state in VASP, in PBEsol, then r²SCAN, then HSE06, 4 runs (283 atoms): 1,731 to 4,421 s each on 32 vCPUs (AMD EPYC).", "single points with a core hole in VASP, in PBEsol, then r²SCAN, then HSE06, 19 runs (283 atoms): 1,107 to 2,546 s each on 32 vCPUs (AMD EPYC, Intel Xeon).", "single points with a core hole in VASP, in PBEsol, then r²SCAN, 2 runs (283 atoms): 616 to 882 s each on 32 vCPUs (AMD EPYC, Intel Xeon)."]}